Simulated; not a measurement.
{"formula": "Na2MgGeCl6", "space_group": "R3", "property": "spin–orbit splittings at the band edges", "method": {"name": "r²SCAN with spin–orbit coupling", "program": "dft", "known_error": "In our tests on 11 semiconductors with no atom heavier than tellurium, r²SCAN's split-off energies were typically 5% under the measured ones (in Carrier and Wei, arXiv:cond-mat/0403409), while its gaps are usually too narrow, and its spin splittings have had only one test against measurement (Sakano et al., arXiv:1205.3005)."}, "notes": ["The bands, and so the gap, were made self-consistent with spin–orbit coupling, with no atom moved.", "Coordinates of k are in the reciprocal axes of the conventional cell.", "The remaining notes are on the crystal's structure and ground state.", "The gap of a halide in r²SCAN is typically 25 to 35% too narrow, by our tests."], "structure": {"cell": {"a": 6.76, "c": 18.026}, "sites": [["Na", "3a", 0, 0, 0], ["Na", "3a", 0, 0, 0.4933], ["Mg", "3a", 0, 0, 0.6981], ["Ge", "3a", 0, 0, 0.2011], ["Cl", "9b", 0.0035, 0.3749, 0.4351], ["Cl", "9b", 0.0524, 0.6991, 0.2738]], "relaxed_in": "r²SCAN", "starting_structure": "a calculated one from the Alexandria database"}, "values": {"r²SCAN_gap_without_the_coupling_eV": 4.1, "r²SCAN_gap_with_the_coupling_eV": 4.09, "valence_top_at": "near k = (0.01, 0.26, 1.44)", "conduction_bottom_at": "near k = (0.5, −0.01, 0.51)", "valence_spin_splitting_meV": 4, "conduction_spin_splitting_meV": 2, "conduction_spin_splitting_coefficient_α_eV_Å": 0.08}, "ground_state": {"method": "r²SCAN", "program": "dft", "energy_above_hull_meV_per_atom": 50, "magnetic_order": "none"}, "notes_on_the_results": {"notes": ["Without the coupling, neither edge is a threefold level that lies clear of the other bands, so no split-off energy is given.", "Spins at the valence edge: the band's two branches lie 4.3 meV apart. The edge is a valley away from the k-points at which time reversal makes them meet, so it has no linear coefficient.", "Spins at the conduction edge: the band's two branches lie 2.1 meV apart. The edge lies 0.016 Å⁻¹ from the zone-boundary point k = (0.5, 0, 0.5), where time reversal makes them meet, and under 1 meV lower than the band there. Near that point they part by 2αk, with a linear coefficient α of 0.08 eV Å roughly along [0 1 0], under 0.05 roughly along [3 2 −1], and next to nothing at right angles to both. The spins mix Rashba's pattern with Dresselhaus's. Their component along any one axis makes up at most 87% of their squared length, with each direction of k weighted by its splitting squared. The points that are equivalent to it, or nearly, have other axes, and over them all the share is 69%. Rashba's pattern makes up 34% of the spins' squared length, with the same weights."]}, "run_times": {"this_property": ["r²SCAN+SOC single point with band energies (10 atoms, 50 k-points, with a search for the band edges over many further k-points): 10 s on 16 vCPUs (AMD EPYC)."]}}